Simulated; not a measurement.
{"formula": "BaLa2Pt9", "space_group": "R-3m", "property": "orbital make-up of the electronic states", "method": {"name": "r²SCAN, with Löwdin's projections of the states", "program": "our DFT code", "known_error": "In our tests on 61 crystals, our DFT code and VASP agreed within 0.05 eV on a centre and 1 point on a share nine times in ten, but another choice of orbitals often changes a share by 10 to 60% of itself, and typically moves a centre by 0.1 eV, or by 0.3 for an early metal's d and 0.7 for a metal's p."}, "notes": ["Our DFT code projects the states on free atoms' orbitals, made orthogonal by Löwdin's method, and our own script averages over energy, so counts and shares are approximate.", "A shell's centre is the mean energy of the middle 80% of its filled states, over all its element's atoms, and its marks are the means around their 10% and 90% points. Its count includes its share of the bonds, so a formally empty shell has one too.", "Energies are from the Fermi level, and states are counted down to −12 eV, or −17 for Ba 5p and La 5d. A shell may have gaps between its marks, so its centre is a mean and needn't be a level. Weight in a distant band can pull a mark far out, and the centre too.", "Densities of states are of both spins, and are converged to about 5%, except beside narrow peaks and in dips. Those at the Fermi level are averaged over about 0.1 eV, so beside a steep edge they take in its tail.", "The rest of the states lies in shells that aren't named, such as most elements' outer s, or in no orbital, as between the atoms. Most metals' empty p shells aren't projected on, so their neighbours' counts and shares take in part of that weight.", "The empty d shell of Ba is projected on for the shares, and not for the counts.", "The d shells of Ba and La are wide enough to take in part of the neighbours' states, so their weight in the filled states and at the Fermi level can be too high.", "The f shell of La is empty in the free atom, so its count is mixed in from other states, and its weight in the filled states and at the Fermi level depends much on the projection.", "These states are calculated without spin–orbit coupling, which would split Ba 5p and Pt 5d."], "structure": {"cell": {"a": 5.545, "c": 26.581}, "sites": [["Ba", "3a", 0, 0, 0], ["La", "6c", 0, 0, 0.1386], ["Pt", "3b", 0, 0, 0.5], ["Pt", "6c", 0, 0, 0.3318], ["Pt", "18h", 0.1649, 0.8351, 0.2488]], "relaxed_in": "r²SCAN", "starting_structure": "a calculated one from the Alexandria database"}, "values": {"filled_shells": {"Ba 5p": {"electrons_per_atom": 5.9, "centre_eV": -13.03, "lower_mark_eV": -13.1, "upper_mark_eV": -11.4}, "La 5d": {"electrons_per_atom": 2.1, "centre_eV": -3.5, "lower_mark_eV": -6.0, "upper_mark_eV": -1.1}, "La 4f": {"electrons_per_atom": 0.2, "centre_eV": -2.57, "lower_mark_eV": -4.9, "upper_mark_eV": -0.7}, "Pt 5d": {"electrons_per_atom": 9.0, "centre_eV": -3.28, "lower_mark_eV": -5.4, "upper_mark_eV": -1.2}}, "states_at_the_fermi_level_per_eV_per_atom": 0.69, "mean_states_per_eV_per_atom_in_ranges_from_the_fermi_level": {"−1.5 to 0 eV": 0.82, "−0.3 to 0 eV": 0.57, "0 to 0.3 eV": 0.75, "0 to 1.5 eV": 0.54}, "shares_at_the_fermi_level_percent": {"Pt 5d": 70, "La 5d": 8, "Ba 5d": 4, "La 4f": 1, "the rest": 17}, "states_at_the_fermi_level_per_eV_per_atom_of_its_element": {"Ba 5d": 0.31, "La 5d": 0.31, "La 4f": 0.047, "Pt 5d": 0.64}}, "ground_state": {"method": "r²SCAN", "program": "our DFT code", "energy_above_hull_meV_per_atom": 25, "magnetic_order": "none"}, "notes_on_the_results": {"notes": ["Within 1.5 eV of the Fermi level the density of states, per eV and atom and averaged over about 0.1 eV, is highest (1.42) at the lower end of that range. Within 1.5 eV of the Fermi level it is lowest (0.22) at +0.65 eV."]}, "run_times": {"this_property": ["Our DFT code, r²SCAN single point with density of states, 2 runs (12 atoms, 8×8×8 k-mesh, 14×14×14 k-mesh for the density of states): 37 to 46 s each on 16 vCPUs (AMD EPYC).", "Of these, the runs added for the analysis of the shells (methods run: r²SCAN) used 9.9 vCPU-minutes.", "Of these, the runs added for the analysis of the Fermi level (methods run: r²SCAN) used 12 vCPU-minutes.", "A calculation may also rest on runs that weren't added for it."]}}